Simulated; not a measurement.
{"formula": "Ca3LaPt8", "space_group": "R3m", "property": "electric field gradients and quadrupole couplings", "method": {"name": "r²SCAN", "program": "dft", "known_error": "These runs use's own PAW data, which differ from the ground state's."}, "notes": ["The gradients are for atoms at rest. Vzz is the tensor's principal value of largest size. A coupling is the size of eQVzz/h, for the isotope's tabulated quadrupole moment Q (Stone, IAEA, INDC(NDS)-0833, 2021). A site's number counts its element's sites in the structure's order.", "Spin–orbit coupling is left out, which can move the gradients at and beside Pt. In our tests it moved some heavy elements' by next to nothing, and Bi's in Bi₂Se₃ by over half."], "caution": "Some of these results are doubtful; see the notes after them.", "structure": {"cell": {"a": 5.443, "c": 26.678}, "sites": [["Ca", "3a", 0, 0, 0], ["Ca", "3a", 0, 0, 0.1229], ["Ca", "3a", 0, 0, 0.4937], ["La", "3a", 0, 0, 0.6207], ["Pt", "3a", 0, 0, 0.3095], ["Pt", "3a", 0, 0, 0.8089], ["Pt", "9b", 0.1663, 0.8337, 0.3929], ["Pt", "9b", 0.1664, 0.8336, 0.8918]], "relaxed_in": "r²SCAN", "starting_structure": "a guess, made by putting other elements into another crystal's structure, and relaxing or resizing it with learned potentials"}, "values": {"sites": {"Ca1": {"Vzz_1e21_V_per_m2": 0.28, "asymmetry": 0.0, "isotope": "43Ca", "quadrupole_coupling_size_MHz": 0.28, "highest_NQR_line_MHz": 0.06}, "Ca2": {"Vzz_1e21_V_per_m2": -0.09, "asymmetry": 0.0, "isotope": "43Ca", "quadrupole_coupling_size_MHz": 0.088, "highest_NQR_line_MHz": 0.019}, "Ca3": {"Vzz_1e21_V_per_m2": -0.01}, "La": {"Vzz_1e21_V_per_m2": 0.2, "asymmetry": 0.0, "isotope": "139La", "quadrupole_coupling_size_MHz": 1.01, "highest_NQR_line_MHz": 0.217}, "Pt1": {"Vzz_1e21_V_per_m2": -29.4, "asymmetry": 0.0, "Vzz_axis": "along c"}, "Pt2": {"Vzz_1e21_V_per_m2": -20.8, "asymmetry": 0.0, "Vzz_axis": "along c"}, "Pt3": {"Vzz_1e21_V_per_m2": -25.3, "asymmetry": 0.15, "Vzz_axis": "at 33° to its shortest bond (to Pt)"}, "Pt4": {"Vzz_1e21_V_per_m2": -25.4, "asymmetry": 0.16, "Vzz_axis": "at 34° to its shortest bond (to Pt)"}}}, "ground_state": {"method": "r²SCAN", "program": "dft", "energy_above_hull_meV_per_atom": 3, "magnetic_order": "none"}, "notes_on_the_results": {"notes": ["By Löwdin's projections in the DFT code, Pt1's d orbitals hold 9.01 electrons, and dxy + dx²−y² − (dxz + dyz)/2 − dz² is +0.12, with z along the axis of Vzz; Pt3's d orbitals hold 9.02 electrons, and dxy + dx²−y² − (dxz + dyz)/2 − dz² is +0.15, with z along the axis of Vzz; Pt4's d orbitals hold 9.01 electrons, and dxy + dx²−y² − (dxz + dyz)/2 − dz² is +0.14, with z along the axis of Vzz. These counts move charge from anions to cations, so they compare only between sites with like neighbours, and to about 0.03 electron. A positive imbalance makes Vzz more positive, but uneven p orbitals, which aren't counted, often outweigh it.", "The gradient at Pt1, Pt2, Pt3 and Pt4 is what is left of large parts that cancel.", "At Ca1, Ca2, Ca3 and La, a coarser mesh of k-points may change the gradient by up to a quarter, or by 0.04 × 10²¹ V/m² where it is small.", "We haven't compared a gradient at Pt1, Pt2, Pt3 and Pt4 with measurement, so the known error doesn't cover it.", "At Ca3 the asymmetry comes out as 0.00, and 43Ca's coupling and highest NQR line as 0.015 and 0.003 MHz. Only Vzz is given as a value, and it shows only that the gradient is near zero, since in a metal so small a one may be mostly the k-mesh's noise."]}, "run_times": {"this_property": ["r²SCAN single point with electric field gradients (12 atoms, 864 k-points): 2.8 min on 4 vCPUs (Intel Xeon).", "r²SCAN single point with electric field gradients on a coarser k-mesh as a check (12 atoms, 500 k-points): 88 s on 4 vCPUs (Intel Xeon).", "r²SCAN single point (12 atoms, 500 k-points): 62 s on 4 vCPUs (AMD EPYC).", "Together these used 21 vCPU-minutes."]}}